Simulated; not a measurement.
{"formula": "Mn4Ta2O9", "space_group": "Cc", "property": "Bader charges", "method": {"name": "r²SCAN+U (U = 1.7 eV on Mn), with Bader's analysis of the density", "program": "our DFT code", "known_error": "In our tests on over 100 crystals, our DFT code's and VASP's mean charges of an element differed by 0.01 e in the median, and by about 0.3 e at most, in perchlorates, where our DFT code's match a calculation with all the electrons."}, "notes": ["Sites are numbered by element in the order of the structure's list, and are given only where an element's atoms differ by 0.05 e or more.", "A Bader charge is not an oxidation state: in a salt it's usually smaller, and in an alloy it also counts how the atoms share the space.", "Our own script averages the atoms' charges, and gives any maximum of the density on a bond between two like atoms of a non-metal or metalloid to those atoms.", "The values leave out spin–orbit coupling.", "The remaining notes are on the crystal's structure and ground state.", "In our tests on oxides of divalent Mn or Ni, the gap in r²SCAN with a U was mostly too narrow, by up to 1.8 eV.", "r²SCAN+U can choose the wrong magnetic order, or give one to a crystal that really has none."], "caution": "The crystal's structure or ground state is in some doubt; see the notes after the results.", "structure": {"cell": {"a": 9.92, "b": 5.327, "c": 13.251, "beta": 92.79}, "sites": [["Mn", "4a", 0, -0.0058, 0], ["Mn", "4a", 0.0289, 0.0125, 0.2393], ["Mn", "4a", 0.2041, 0.4998, 0.5748], ["Mn", "4a", 0.372, 0.0146, 0.4094], ["Ta", "4a", 0.1578, 0.4838, 0.8413], ["Ta", "4a", 0.3209, 0.0086, 0.1664], ["O", "4a", 0.0317, 0.2047, 0.8692], ["O", "4a", 0.0776, 0.3527, 0.4581], ["O", "4a", 0.1455, 0.1301, 0.1074], ["O", "4a", 0.204, 0.3015, 0.716], ["O", "4a", 0.2377, 0.1903, 0.2981], ["O", "4a", 0.3024, 0.3596, 0.9237], ["O", "4a", 0.3579, 0.1878, 0.5515], ["O", "4a", 0.4056, 0.3137, 0.1335], ["O", "4a", 0.4686, 0.1135, 0.7604]], "relaxed_in": "r²SCAN+U (U = 1.7 eV on Mn)", "starting_structure": "a calculated one from the Materials Project"}, "values": {"mean_charges_e": {"Mn": 1.55, "Ta": 2.98, "O": -1.35}, "charges_of_unlike_sites_e": {"O1": -1.36, "O2": -1.36, "O3": -1.36, "O4": -1.37, "O5": -1.37, "O6": -1.31, "O7": -1.32, "O8": -1.32, "O9": -1.37}, "mean_basin_volumes_Å3": {"Mn": 10.2, "Ta": 9.2, "O": 12.9}}, "ground_state": {"method": "r²SCAN+U", "program": "our DFT code", "energy_above_hull_meV_per_atom": 15, "magnetic_order": "antiferromagnetic"}, "notes_on_the_results": {"notes": ["The remaining notes are on the crystal's structure and ground state.", "The crystal lies 15 meV per atom above another structure of this formula, one from the Materials Project in space group P-3c1."]}, "run_times": {"this_property": ["Our DFT code, r²SCAN+U single point with Bader charges (30 atoms, 120 k-points, spin-polarised): 2.6 min on 16 vCPUs (AMD EPYC)."]}}